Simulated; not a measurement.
{"material": "amorphous SiO₂/largely crystalline HfO₂ with an oxide layer of 75% Rb and 25% Ti", "family": "dipole layers between amorphous silica and largely crystalline hafnia", "design": {"dopant": "Ti", "codopant": "Rb", "share": 75}, "added_cations_1e14_per_cm2": {"Rb": 5.44, "Ti": 1.81}, "method": "Learned potentials made this structure. NEP89 quenched the two films, and PET-MAD relaxed them, and then, with every mass set to 25 u, melted the middle of the stack at 5000 K, held it at 3200 K for 4.5 ps, cooled it to 1400 K in 9 ps and then to 100 K, and relaxed it. r²SCAN at 500 eV (PAW, Γ point, dipole correction) then relaxed it for up to 12 steps, towards 0.12 eV/Å. Atoms tagged 0 stayed where the potentials put them, and those tagged 2 moved as one body. The undoped stacks' and crystalline oxides' values were calculated beforehand in the DFT code, with the same PAW files. A threshold shift is the vacuum step of a blank, which is the same stack with a layer of HfO₂, less this stack's.", "check_against_measurements": "This method missed its check: for six elements, differences between mean shifts were 0.32 V off, where 0.25 was allowed and predicting no change gives 0.44. That supports a large change's direction, and not its size. The other quantities are unchecked. No measured shift was compared for Rb. Measured with Ti alone, in other stacks: about +0.25 V for 1 nm of its oxide (Maeng et al., Applied Physics Letters 96, 082905, 2010).", "limits": "There is no silicon channel, gate metal or fixed charge, and the layer was put at the interface by hand. The potentials have no explicit long-range electrostatics. PET-MAD's energies favour large dipoles more than r²SCAN's do, so it probably exaggerates differences between layers. The slab's free faces can set its gap. The melt's height is fixed by an assumed volume for each oxide, which the added thickness mostly repeats.", "note": "This is one small glass. Its step scatters from glass to glass by 0.6 to 1.2 V, depending on the layer, so only the mean of many is a prediction. A state's shares are as the DFT code divides it among the atoms, and another division would give other shares.", "zero_of_the_shifts": "The blank only adds HfO₂ to HfO₂, which should shift nothing, yet its vacuum step lies 0.26 ± 0.05 V from that of the stack with no layer, for an unknown cause. So the zero of these shifts is unsure by about that much, and those from the blank were mostly more negative than the measured ones.", "threshold_shift_of_all_cells_V": {"mean": -1.564, "standard_error": 0.106, "cells": 126, "mean_from_the_stack_with_no_layer": -1.302}, "r2SCAN": {"vacuum_step_hafnia_less_silica_eV": 2.821, "slab_gap_eV": 1.083, "highest_filled_state_shares": {"Si": 0.0, "O": 0.95, "Hf": 0.05, "Ti": 0.0, "Rb": 0.0}, "lowest_empty_state_shares": {"Si": 0.42, "O": 0.58, "Hf": 0.0, "Ti": 0.0, "Rb": 0.0}, "threshold_shift_V": -4.348, "largest_force_left_eV_per_angstrom": 0.062, "dopants": {"Rb": {"effective_coordination_number": 5.9, "oxygen_bond_angstrom": 2.971, "share_of_its_oxygens_on_Si": 0.5, "share_of_its_oxygens_on_Hf": 0.46}, "Ti": {"effective_coordination_number": 4.25, "oxygen_bond_angstrom": 1.869, "share_of_its_oxygens_on_Si": 0.25, "share_of_its_oxygens_on_Hf": 0.62}}, "Si_O_Si_bridges": 45, "oxygens_on_one_Si": 5, "O_O_bonds": 0}, "structure_from_the_learned_potentials": {"cell_angstrom": [10.5, 10.5, 29.0], "elements": "Si O O O O O O O O O Si O Si O O Si Si Si O O O O Si O O O O O Si O O Si O O O Si Si O O O O O O O O Si O Si O O Si Si Si O Si Si Si Si O O Si O O Si O O O Si O O Si O O O Hf Hf Hf O O Hf Hf O O O O Hf O O O Hf O O Hf O O O Hf O O Hf Hf Hf O Hf O O O O Hf O Hf O O O Hf Hf O O O O Hf O Hf O Hf O O O O Hf O O O O O O O Hf O O O O Hf Hf O O Ti Rb Ti Rb O O Rb O O Rb Rb Rb O", "tags": "101111111000101100001001001001001111110001001000101111111000110011000111211211111111222211121212121221211221222221112122212122121222112111211222111111111111111", "positions_angstrom": [[8.026, 4.865, 13.177], [1.604, 3.578, 8.495], [9.325, 0.89, 9.752], [0.02, 4.646, 10.415], [7.919, 6.33, 12.435], [7.301, 9.602, 9.344], [8.976, 0.295, 12.478], [6.482, 4.39, 13.395], [4.182, 3.356, 14.284], [5.848, 6.997, 8.858], [1.526, 3.075, 6.962], [8.261, 9.441, 5.231], [10.308, 3.865, 11.864], [1.726, 1.472, 6.897], [3.709, 4.211, 18.118], [1.141, 8.173, 11.754], [8.939, 3.014, 5.877], [4.393, 4.19, 6.904], [9.164, 0.213, 7.354], [5.529, 4.785, 5.846], [1.616, 8.564, 10.187], [5.599, 0.946, 6.06], [9.341, 0.075, 5.737], [10.099, 7.599, 11.534], [7.541, 5.536, 7.416], [2.897, 3.779, 6.299], [6.352, 0.226, 12.798], [0.413, 10.182, 5.475], [8.28, 0.438, 8.675], [2.09, 6.841, 12.186], [4.138, 5.215, 8.137], [7.196, 8.347, 5.863], [1.224, 6.42, 8.72], [7.64, 8.681, 11.72], [1.329, 9.305, 12.816], [9.034, 1.383, 11.295], [1.815, 8.055, 8.677], [8.818, 4.758, 14.536], [1.435, 9.415, 7.715], [3.192, 10.084, 5.826], [8.231, 4.339, 5.174], [10.374, 2.238, 11.541], [5.116, 2.912, 7.6], [6.744, 0.899, 8.39], [8.248, 6.889, 9.746], [7.1, 5.345, 5.856], [7.702, 2.66, 6.901], [7.386, 6.855, 8.359], [5.205, 0.425, 10.475], [7.171, 6.848, 5.176], [1.288, 4.904, 9.442], [4.302, 6.636, 8.883], [6.033, 1.303, 11.641], [8.688, 3.948, 12.029], [5.766, 10.201, 9.17], [8.523, 7.358, 11.317], [7.744, 9.784, 12.94], [1.708, 10.411, 6.458], [7.702, 8.119, 7.393], [9.097, 1.572, 5.086], [4.995, 3.852, 13.058], [4.216, 5.151, 12.426], [4.488, 10.1, 8.056], [6.295, 1.896, 7.198], [3.343, 7.734, 8.174], [2.51, 4.739, 10.502], [5.653, 8.899, 5.881], [4.717, 10.113, 6.446], [10.487, 3.394, 6.388], [5.103, 2.563, 11.999], [3.135, 5.852, 11.47], [4.024, 6.771, 10.465], [4.631, 5.965, 23.914], [1.092, 7.81, 18.253], [5.037, 5.973, 18.433], [6.07, 9.468, 22.388], [10.306, 2.484, 18.412], [10.466, 5.802, 16.378], [3.574, 9.428, 20.129], [7.722, 0.737, 19.745], [2.458, 7.698, 19.749], [4.838, 2.581, 16.559], [6.343, 2.434, 20.24], [6.309, 6.0, 20.209], [2.19, 5.967, 23.863], [0.82, 2.468, 22.382], [9.882, 9.467, 23.914], [4.955, 0.718, 22.096], [3.597, 5.96, 19.908], [5.011, 2.378, 18.537], [9.107, 7.804, 18.196], [10.204, 7.718, 22.1], [5.012, 9.456, 18.708], [4.956, 7.716, 22.101], [4.803, 5.67, 16.283], [10.206, 4.218, 22.098], [10.266, 9.474, 18.718], [2.19, 2.468, 23.856], [9.032, 4.226, 18.176], [8.736, 4.216, 23.491], [6.073, 2.467, 22.392], [7.698, 4.217, 19.748], [9.882, 5.967, 23.914], [7.7, 7.691, 19.761], [3.845, 7.804, 18.158], [4.956, 4.216, 22.1], [2.231, 0.715, 21.9], [9.095, 0.626, 18.112], [0.821, 5.968, 22.388], [2.19, 9.471, 23.861], [3.483, 4.215, 23.488], [7.441, 2.47, 23.87], [7.484, 4.213, 21.907], [6.332, 7.726, 18.241], [2.426, 4.212, 19.773], [10.297, 5.945, 18.461], [7.483, 0.723, 21.907], [1.044, 2.423, 20.198], [7.482, 7.717, 21.906], [4.631, 9.466, 23.912], [3.484, 0.716, 23.486], [1.058, 9.473, 20.278], [6.07, 5.966, 22.39], [2.121, 4.374, 15.603], [3.485, 7.716, 23.489], [7.44, 9.471, 23.861], [6.307, 9.44, 20.264], [2.233, 4.219, 21.902], [8.825, 9.48, 20.113], [8.735, 7.717, 23.49], [9.884, 2.466, 23.911], [10.204, 0.717, 22.096], [6.269, 4.214, 18.334], [1.069, 6.005, 20.209], [4.631, 2.465, 23.914], [3.845, 0.595, 18.278], [8.853, 2.444, 19.896], [2.425, 0.713, 19.756], [7.441, 5.968, 23.863], [6.326, 0.669, 18.29], [8.832, 5.979, 19.952], [2.233, 7.717, 21.906], [0.82, 9.467, 22.386], [8.736, 0.717, 23.491], [1.062, 0.648, 18.242], [7.456, 1.826, 11.052], [3.888, 4.079, 16.116], [7.83, 6.939, 15.959], [0.27, 4.336, 15.343], [2.312, 1.572, 12.98], [0.643, 4.164, 13.175], [10.359, 2.806, 16.217], [5.416, 7.548, 13.409], [1.033, 4.208, 18.366], [7.877, 9.195, 14.366], [2.312, 7.232, 15.796], [7.493, 2.668, 16.039], [10.281, 0.001, 15.165], [3.555, 2.469, 19.979]]}, "structure_after_r2SCAN": {"cell_angstrom": [10.5, 10.5, 29.0], "elements": "Si O O O O O O O O O Si O Si O O Si Si Si O O O O Si O O O O O Si O O Si O O O Si Si O O O O O O O O Si O Si O O Si Si Si O Si Si Si Si O O Si O O Si O O O Si O O Si O O O Hf Hf Hf O O Hf Hf O O O O Hf O O O Hf O O Hf O O O Hf O O Hf Hf Hf O Hf O O O O Hf O Hf O O O Hf Hf O O O O Hf O Hf O Hf O O O O Hf O O O O O O O Hf O O O O Hf Hf O O Ti Rb Ti Rb O O Rb O O Rb Rb Rb O", "tags": "101111111000101100001001001001001111110001001000101111111000110011000111211211111111222211121212121221211221222221112122212122121222112111211222111111111111111", "positions_angstrom": [[7.854, 4.85, 13.034], [1.604, 3.578, 8.495], [9.292, 0.843, 9.791], [-0.088, 4.607, 10.254], [7.781, 6.378, 12.433], [7.292, 9.587, 9.296], [8.823, 0.289, 12.538], [6.334, 4.349, 13.255], [4.015, 3.318, 14.142], [5.848, 6.997, 8.858], [1.526, 3.075, 6.962], [8.261, 9.441, 5.231], [10.133, 3.913, 11.742], [1.726, 1.472, 6.897], [3.288, 4.114, 17.948], [1.033, 8.21, 11.74], [8.939, 3.014, 5.877], [4.393, 4.19, 6.904], [9.164, 0.213, 7.354], [5.529, 4.785, 5.846], [1.522, 8.537, 10.154], [5.599, 0.946, 6.06], [9.341, 0.075, 5.737], [10.007, 7.597, 11.531], [7.541, 5.536, 7.416], [2.897, 3.779, 6.299], [6.214, 0.256, 12.792], [0.413, 10.182, 5.475], [8.28, 0.438, 8.675], [2.025, 6.922, 12.176], [4.138, 5.215, 8.137], [7.196, 8.347, 5.863], [1.168, 6.426, 8.618], [7.55, 8.724, 11.654], [1.186, 9.372, 12.764], [8.923, 1.344, 11.332], [1.786, 8.038, 8.662], [8.609, 4.611, 14.39], [1.435, 9.415, 7.715], [3.192, 10.084, 5.826], [8.231, 4.339, 5.174], [10.205, 2.267, 11.57], [5.116, 2.912, 7.6], [6.744, 0.899, 8.39], [8.227, 6.886, 9.74], [7.1, 5.345, 5.856], [7.702, 2.66, 6.901], [7.386, 6.855, 8.359], [5.15, 0.39, 10.445], [7.171, 6.848, 5.176], [1.225, 4.929, 9.393], [4.293, 6.648, 8.88], [5.917, 1.313, 11.613], [8.51, 4.058, 11.792], [5.76, 10.185, 9.172], [8.422, 7.383, 11.329], [7.566, 9.761, 12.934], [1.708, 10.411, 6.458], [7.702, 8.119, 7.393], [9.097, 1.572, 5.086], [4.838, 3.848, 12.949], [4.12, 5.209, 12.385], [4.488, 10.1, 8.056], [6.295, 1.896, 7.198], [3.318, 7.721, 8.143], [2.421, 4.843, 10.465], [5.653, 8.899, 5.881], [4.717, 10.113, 6.446], [10.487, 3.394, 6.388], [4.983, 2.589, 11.852], [3.057, 5.933, 11.453], [3.966, 6.825, 10.436], [4.167, 5.812, 23.763], [0.65, 7.661, 18.124], [4.613, 5.848, 18.32], [5.606, 9.316, 22.237], [9.867, 2.339, 18.312], [10.126, 5.688, 16.274], [3.139, 9.285, 19.981], [7.267, 0.591, 19.605], [2.022, 7.559, 19.62], [4.39, 2.412, 16.403], [5.893, 2.282, 20.072], [5.861, 5.858, 20.039], [1.726, 5.814, 23.712], [0.356, 2.315, 22.232], [9.418, 9.314, 23.763], [4.491, 0.565, 21.946], [3.158, 5.82, 19.773], [4.574, 2.214, 18.396], [8.673, 7.64, 18.076], [9.74, 7.565, 21.949], [4.568, 9.31, 18.57], [4.492, 7.564, 21.95], [4.456, 5.583, 16.12], [9.742, 4.065, 21.947], [9.814, 9.322, 18.602], [1.726, 2.315, 23.705], [8.6, 4.087, 18.026], [8.272, 4.063, 23.34], [5.609, 2.314, 22.242], [7.248, 4.067, 19.604], [9.418, 5.814, 23.763], [7.252, 7.548, 19.627], [3.403, 7.654, 18.008], [4.492, 4.063, 21.949], [1.767, 0.562, 21.75], [8.648, 0.491, 17.972], [0.357, 5.815, 22.237], [1.726, 9.318, 23.71], [3.02, 4.062, 23.338], [6.977, 2.317, 23.719], [7.02, 4.06, 21.756], [5.903, 7.584, 18.073], [1.995, 4.073, 19.634], [9.867, 5.797, 18.387], [7.019, 0.57, 21.756], [0.596, 2.263, 20.033], [7.018, 7.564, 21.755], [4.167, 9.314, 23.761], [3.02, 0.563, 23.335], [0.622, 9.33, 20.12], [5.606, 5.813, 22.239], [1.802, 4.191, 15.416], [3.021, 7.563, 23.339], [6.976, 9.318, 23.71], [5.87, 9.293, 20.101], [1.77, 4.066, 21.751], [8.379, 9.335, 19.972], [8.271, 7.564, 23.339], [9.42, 2.313, 23.76], [9.74, 0.564, 21.945], [5.836, 4.061, 18.167], [0.631, 5.854, 20.059], [4.167, 2.312, 23.764], [3.39, 0.44, 18.113], [8.406, 2.302, 19.758], [1.977, 0.562, 19.607], [6.977, 5.815, 23.712], [5.88, 0.522, 18.127], [8.386, 5.826, 19.829], [1.769, 7.564, 21.755], [0.356, 9.314, 22.235], [8.272, 0.564, 23.34], [0.62, 0.49, 18.075], [7.361, 1.784, 11.01], [3.546, 3.982, 16.011], [7.524, 6.702, 15.904], [-0.064, 4.232, 15.272], [1.937, 1.695, 13.548], [0.444, 4.309, 13.027], [9.998, 2.664, 16.05], [5.031, 7.583, 13.979], [0.608, 4.057, 18.22], [7.63, 9.106, 14.337], [1.864, 7.142, 15.71], [7.086, 2.555, 15.9], [9.964, -0.084, 15.308], [3.107, 2.328, 19.803]]}, "run_times": ["melt and quench of 2 cells with the learned potential PET-MAD, 64 runs (159 atoms): 2,963 to 5,869 s each on 4 vCPUs (AMD EPYC, Intel Xeon).", "r²SCAN relaxation, 126 runs (159 atoms): 98 to 1,283 s each on 16 vCPUs (AMD EPYC, Intel Xeon).", "HSE06 single point, 4 runs (159 atoms): 597 to 708 s each on 16 vCPUs (AMD EPYC)."]}